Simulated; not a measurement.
{"formula": "Sc6NiRu2", "space_group": "Fmmm", "property": "magnetic ground state among collinear orders", "method": {"name": "r²SCAN", "program": "dft", "known_error": "On metals of V to Ni other than oxides and halides in our tests, it told rightly whether a magnet has a net moment or is an antiferromagnet in 82 of 96, made strong magnets' net moments 14% too large on average, and gave moments to 13 of 22 that have no magnetic order. Its competing phases and elements may have used any of our builds. Put on one zero, their energies agreed within 0.13 meV per atom in nine of ten, but about one magnetic run in fifty ended in another state."}, "notes": ["The moments are spins alone, and a site's is that within a sphere whose radius is about 0.4 of its atom's shortest bond.", "A label such as Sc1 counts that element's sites, in the structure's order.", "The polarisation is averaged over about 0.1 eV.", "Moments that are too large can reverse the polarisation's sign, as they do in iron.", "In our tests r²SCAN made most magnetic metals' net moments too large, a few by over half. A weak moment can be several times too large, and even a large one may not be real."], "caution": "Some of these results are doubtful; see the notes after them.", "values": {"magnetic_order": "ferromagnetic", "kind_of_order_is_decided_in_this_method": true, "net_moment_μB_per_formula_unit": 1.89, "magnetisation_T": 0.12, "site_moments_μB": {"Sc1": 0.11, "Sc2": 0.05, "Ni": 0.7, "Ru": 0.16}, "spin_polarisation_at_fermi_level_percent": 48, "list_of_orders": [{"order": "parallel spins", "energy_meV_per_magnetic_atom": 0}, {"order": "spins opposed in none of the Ni–Ni pairs at 4.53 Å, none at 6.16 Å and all at 7.17 Å", "energy_meV_per_magnetic_atom": 15.0}, {"order": "spins opposed in none of the Ni–Ni pairs at 4.53 Å, half at 6.16 Å and none at 7.17 Å", "energy_meV_per_magnetic_atom": 18.7}, {"order": "spins opposed in none of the Ni–Ni pairs at 4.53 Å, all at 6.16 Å and all at 7.17 Å", "energy_meV_per_magnetic_atom": 32}, {"order": "spins opposed in all of the Ni–Ni pairs at 4.53 Å, half at 6.16 Å and half at 7.17 Å", "energy_meV_per_magnetic_atom": 46}]}, "structure": {"cell": {"a": 4.533, "b": 11.455, "c": 13.603}, "sites": [["Sc", "8h", 0, 0.3656, 0], ["Sc", "16m", 0, 0.1342, 0.1667], ["Ni", "4a", 0, 0, 0], ["Ru", "8i", 0, 0, 0.3347]], "relaxed_in": "r²SCAN", "starting_structure": "a calculated one from the Alexandria database"}, "ground_state": {"method": "r²SCAN", "program": "dft", "energy_above_hull_meV_per_atom": 38}, "notes_on_the_results": {"notes": ["By their coarse meshes of k-points, the list's energies can be several meV off.", "This is the lowest state found from seven collinear starts. The list's distances and energies, per Ni, are from rougher runs with fewer k-points, on the structure relaxed from parallel spins. With the two compared states relaxed and with the full k-points, the best other state of short period lies 18.8 meV per Ni higher. An order that turns over less often, as with two layers up and two down, or unevenly, as with one spin in four, lies closer to parallel spins, at +12.0 meV per Ni with the full k-points, but isn't counted as the best other state. The list leaves out further states, from +36 up."]}}